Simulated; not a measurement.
{"formula": "Ra2VSi2O8", "space_group": "P4bm", "property": "relaxed structure and formation energy", "method": {"name": "r²SCAN+U (U = 1 eV on V)", "program": "dft", "known_error": "On oxides and halides with a U in our tests, it missed measured formation enthalpies by 0.03 eV per atom and volumes by 1% on average."}, "notes": ["DFT took every step of the relaxation. No distortion of lower symmetry was looked for, except any that an order of spins or orbitals brings, so the crystal may be unstable against one.", "The values with spin–orbit coupling rest on a further run, with no atom moved and the spins started along c. All the others leave it out.", "The hull is built from a list of measured and predicted phases of these elements, in the same method. Most of those were relaxed by a learned potential and then loosely by DFT, which in a few left the potential's cell as it was.", "The energies of the metals with a U, and of O₂, F₂ and Cl₂, each have a shift that is fitted to measured formation enthalpies.", "A label such as O1 counts that element's sites, in the structure's order.", "The formation energy is relative to bcc Ra, V's fitted energy, diamond Si and O₂'s fitted energy.", "Our list of phases has no other structure of this formula, so none was compared.", "Nearly all the compounds of Ra from which the hull is built are copies of like elements' compounds, so a missing competing phase is likelier than usual.", "Radium has no stable isotope, so this crystal is radioactive.", "In our tests on six oxides and oxyhalides of Ti or V with one d electron, the gap in r²SCAN with a U was 0.1 to 0.7 eV too narrow in three, but about 0.8 too wide in the three whose measured gaps are only 0.1 to 0.2 eV.", "r²SCAN+U can choose the wrong magnetic order, or give one to a crystal that really has none.", "A U can give moments to a compound with one d electron that really has none, as it does the metal SrVO₃, and VO₂, whose ions really pair."], "caution": "Some of these results are doubtful; see the notes after them.", "structure": {"cell": {"a": 8.566, "c": 5.381}, "sites": [["Ra", "4c", 0.1719, 0.6719, 0], ["V", "2a", 0, 0, 0.466], ["Si", "4c", 0.3709, 0.8709, 0.4819], ["O", "2a", 0, 0, 0.7684], ["O", "2b", 0.5, 0, 0.3735], ["O", "4c", 0.372, 0.872, 0.7781], ["O", "8d", 0.0766, 0.2062, 0.3555]], "relaxed_in": "r²SCAN+U (U = 1 eV on V)", "before_relaxation": {"source": "a guess, made by putting other elements into another crystal's structure, with its cell estimated from like compounds, by learned potentials and a fit to DFT's volumes", "space_group": "P4bm", "cell": {"a": 8.65, "c": 5.346}, "sites": [["Ra", "4c", 0.1707, 0.6707, 0], ["V", "2a", 0, 0, 0.4606], ["Si", "4c", 0.3697, 0.8697, 0.4769], ["O", "2a", 0, 0, 0.7731], ["O", "2b", 0.5, 0, 0.3694], ["O", "4c", 0.3695, 0.8695, 0.7808], ["O", "8d", 0.0772, 0.2052, 0.343]]}}, "values": {"formation_energy_eV_per_atom": -3.124, "energy_above_hull_meV_per_atom": 0, "band_gap_eV": 2.37, "gap_is_direct": true, "least_direct_gap_eV": 2.37, "density_g_per_cm3": 5.78, "volume_Å3_per_atom": 15.19, "magnetic_order": "antiferromagnetic", "kind_of_order_is_decided_in_this_method": false, "net_moment_μB_per_formula_unit": 0.0, "formation_energy_with_spin_orbit_eV_per_atom": -3.123, "band_gap_with_spin_orbit_eV": 2.36, "dimensions_of_bonding": 3, "is_polar": true, "nearest_neighbours_Å": {"Si–O": 1.59, "V–O": 1.63, "Ra–O": 2.7}, "neighbours": {"Ra": "10 O at 2.70 to 3.41 Å [1 more O at 3.96 Å]", "V": "5 O (1 at 1.63 and 4 at 1.98 Å) [VO₅ square pyramid]", "Si": "4 O (1 at 1.59, 2 at 1.63 and 1 at 1.67 Å) [SiO₄ tetrahedron, angles 104 to 115°]", "O1": "1 V at 1.63 Å and 4 Ra at 3.41 Å", "O2": "2 Si at 1.67 Å (139° apart) and 2 Ra at 2.89 Å", "O3": "1 Si at 1.59 Å and 3 Ra (1 at 2.70 and 2 at 2.86 Å)", "O4": "1 Si at 1.63 Å, 1 V at 1.98 Å (Si–O–V 138°) and 2 Ra at 2.90 and 3.05 Å"}, "shortest_distances_of_other_pairs_Å": {"Si–Si": 3.13, "V–Si": 3.37, "Ra–Si": 3.54}, "lowest_mixture_of_other_formulas": [{"formula": "Ra2Si3O8", "space_group": "P2_1/c", "share_of_atoms": 0.5, "formation_energy_eV_per_atom": -3.251, "structure_is_by_analogy": true}, {"formula": "Ra3V2O8", "space_group": "R-3m", "share_of_atoms": 0.25, "formation_energy_eV_per_atom": -3.009, "structure_is_by_analogy": true}, {"formula": "RaSi2O5", "space_group": "Pnma", "share_of_atoms": 0.154, "formation_energy_eV_per_atom": -3.238, "structure_is_by_analogy": true}, {"formula": "V2O3", "space_group": "C2/c", "share_of_atoms": 0.096, "formation_energy_eV_per_atom": -2.517, "structure_is_from": "the Materials Project"}], "energy_above_that_mixture_meV_per_atom": -7}, "notes_on_the_results": {"notes": ["The lowest orders that were compared lie within 1 meV per magnetic atom of each other, so in this method the crystal would order only below about 10 K, if at all, unless other pairs of spins couple more strongly.", "Through its 10 O, Ra shares faces with 5 Ra, edges with 2 V and 3 Si, and corners with 2 Ra, 2 V and 3 Si. Through its 5 O, V shares edges with 4 Ra, and corners with 4 Ra and 4 Si. Through its 4 O, Si shares edges with 3 Ra, and corners with 3 Ra, 2 V and 1 Si (Si–O–Si 139°).", "The relaxed crystal is itself among the listed phases, one built by analogy with a form of Ba₂VSi₂O₈.", "The magnetic order is undecided, since the lowest states are too close to rank with confidence.", "The gap depends on the order: in r²SCAN+U and on the same k-points, another state, with a net moment of 1.0 μB per formula unit, has a gap that is 0.11 eV narrower.", "Occupations of the d shells' natural orbitals, out of 1 for each spin, with U = 1 eV on V: V, majority 0.99, 0.36, 0.27 × 2, 0.24 and minority 0.30, 0.24, 0.22 × 2, 0.09.", "The electrons with a U may settle in several states, and this is the lowest that a search found in this cell.", "The band gap is direct, at A. The conduction bands are as low at a point near k = (0.5, 0.5, 0.24), to within 0.01 eV. Here k is in the reciprocal axes of the conventional cell."]}, "run_times": {"relaxation_and_ground_state": ["r²SCAN+U single point, 8 runs (26 atoms): from 28 s (24 k-points, light settings) to 1.7 min (24 k-points, spin-polarised) on 4 vCPUs (Intel Xeon), summing to 7.8 min.", "r²SCAN+U single point, 6 runs (spin-polarised): from 34 s to 81 s (both of those: 52 atoms, 16 k-points, light settings) on 16 vCPUs (Intel Xeon), summing to 5.9 min.", "r²SCAN+U search for the lowest filling of the orbitals, 2 runs (26 atoms, 8 k-points, spin-polarised, light settings): 25 to 90 s each on 4 vCPUs (Intel Xeon).", "r²SCAN+U relaxation (26 atoms, 24 k-points, spin-polarised, 8 steps): 2.1 min on 16 vCPUs (Intel Xeon).", "r²SCAN+U single point with band energies, 3 runs (26 atoms, spin-polarised): from 23 s (16 k-points, bands at 10 k-points) to 1.8 min (90 k-points, bands at 27 k-points) on 16 vCPUs (Intel Xeon), summing to 3.1 min.", "r²SCAN+U+SOC single point with band energies (26 atoms, 16 k-points, bands at 10 k-points): 3.8 min on 16 vCPUs (Intel Xeon).", "Together these used 4.6 vCPU-hours."]}}